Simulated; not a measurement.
{"formula": "RuZn3", "space_group": "I4/mmm", "property": "optical response and colour of a metal", "method": {"name": "r²SCAN", "program": "dft", "known_error": "In our tests on 21 metals, its reflectance near 633 nm missed the measured one by 4 percentage points in the median, but by 19 to 28 in copper, TiN and AuAl₂, and in an earlier test by 38 in VN."}, "notes": ["The spectrum is that of independent particles, without local fields or spin–orbit coupling. The free electrons' damping isn't calculated, but taken as 0.1 eV. The transitions between bands are smeared by 0.1 eV, and their lifetimes, which would smooth peaks and dips, are left out.", "A reflectance is a flat surface's at normal incidence, and the colour is that of its mirror reflection in daylight. They and ε are means over polarisations. The film is free-standing and has that mean ε, and the sunlight is AM1.5G. The sphere is far smaller than the wavelength, and a value for a range is a mean over photon energy. The dip is the lowest clear local minimum from 390 to 750 nm, and its place is only rough.", "These are the figures of the magnetic order that is given, and can change much with that order. The plasma energy and colour can be far off if the moments are false.", "The lowest plasmon is taken as the first energy at which ε₁ rises through zero with an ε₂ under 2, or under 5 if that zero is sharp. The strongest peak of energy loss can lie far higher. Over 8 eV ε₁ often grazes zero, so the plasmon can be many eV wide, and another zero could have counted. Its energy hasn't been tested against measurement.", "The remaining notes are on the crystal's structure and ground state.", "r²SCAN can give a metal moments that are too large, or that the real one lacks, and can choose the wrong order."], "caution": "The crystal's structure or ground state is in some doubt; see the notes after the results.", "structure": {"cell": {"a": 3.714, "c": 15.666}, "sites": [["Ru", "4e", 0, 0, 0.1191], ["Zn", "4c", 0, 0.5, 0], ["Zn", "4d", 0, 0.5, 0.25], ["Zn", "4e", 0, 0, 0.3713]], "relaxed_in": "r²SCAN", "starting_structure": "a measured one from the Crystallography Open Database"}, "values": {"unscreened_plasma_energy_of_free_electrons_eV": 3.37, "least_unscreened_plasma_energy_over_polarisations_eV": 3.03, "polarisation_of_plasmon_and_onset": "across c", "lowest_plasmon_eV": 15.49, "interband_onset_eV": null, "reflectance_percent": {"450 nm": 49, "550 nm": 46, "633 nm": 46, "650 nm": 47}, "permittivity_at_633_nm": {"ε1": 6.0, "ε2": 17}, "dip_in_reflectance": {"wavelength_nm": 580, "reflectance_percent": 46}, "interband_ε2": {"0.5 eV": 36, "0.75 eV": 24, "1 eV": 21, "1.25 eV": 24, "1.5 eV": 25, "2 eV": 16, "3 eV": 14, "5 eV": 11}, "colour_CIELAB": {"L*": 74, "a*": -1, "b*": -2, "C*": 2}, "sunlight_absorbed_by_an_opaque_piece_percent": 49, "daylight_through_a_10_nm_film_percent": 26, "width_of_hyperbolic_range_eV": 0.0, "absorption_of_a_small_sphere_in_water_um2_per_um3": {"400 to 700 nm": 13, "700 to 1350 nm": 5.2}, "mean_interband_ε2_from_800_to_2500_nm": 25}, "ground_state": {"method": "r²SCAN", "program": "dft", "energy_above_hull_meV_per_atom": 0, "magnetic_order": "antiferromagnetic"}, "notes_on_the_results": {"notes": ["The free electrons' plasma energy is 3.37 eV (3.5 across c and 3.0 along c). The plasmon is given for light polarised across c, where the crystal conducts best. That polarisation's ε₁ first rises through zero at 0.85 eV, but with an ε₂ of 19 that is too damped to count as a plasmon. The lowest zero that is sharp, or has little loss, is the plasmon at 15.49 eV.", "Up to 8 eV, the mean ε₂ of the transitions between bands has local peaks of 37 at 0.5 eV, 27 at 1.4 eV, 20 at 2.5 eV and 17 at 4.4 eV. For light polarised across c, the ε₂ of the transitions between bands is already over 1 at 0.3 eV, the lowest energy that is looked at, so no onset is given. A clear window, in which it stays under 1 just above the plasmon, is looked for only where the plasmon lies under 5 eV.", "At 633 nm, depending on the polarisation, it reflects 43% across c and 53% along c, a contrast of 9 points by the unrounded values.", "Between 0.5 and 5 eV, a small sphere of it in water absorbs with its most prominent peak at 3.72 eV, where its cross-section for each volume is 27 μm² per μm³ and ε is 0.47 + 9.2i for the polarisation that absorbs most. By 5 eV that cross-section has risen further, to 48. The sphere's plasmon needs ε₁ near −3.5 and a small ε₂.", "From 3.01 eV to 3.66 eV, ε₁ is negative for one polarisation and positive for another, and that is the widest of several such stretches. But to count as hyperbolic it has to be larger in size than ε₂ in both, and no such range is 0.05 eV wide. Within that stretch it comes nearest at 3.32 eV, where ε is 3.8 + 13i across c and −1.1 + 13i along c.", "The remaining notes are on the crystal's structure and ground state.", "Learned potentials relaxed some other structures of this formula and put them higher, and DFT didn't calculate them, so one may still be lower.", "The ground state leaves out spin–orbit coupling, which is strong on Ru, and can change or remove the moments, and with them the order and any gap."]}, "run_times": {"this_property": ["r²SCAN single point with independent-particle optics (8 atoms, 800 k-points, 45 empty bands, spin-polarised): 24 min on 4 vCPUs (AMD EPYC)."]}}